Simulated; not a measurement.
{"formula": "C14H12BrF3O2", "space_group": "P2_1", "property": "electric field gradients and quadrupole couplings", "method": {"name": "r²SCAN+rVV10", "program": "dft", "known_error": "In our tests on 74 crystals, 83 quadrupole couplings of various elements lay typically 10% from the measured ones, and within 25% four times in five, though small ones can be far off."}, "notes": ["The gradients are for atoms at rest. Vzz is the tensor's principal value of largest size. A coupling is the size of eQVzz/h, for the isotope's tabulated quadrupole moment Q (Stone, IAEA, INDC(NDS)-0833, 2021). A site's number counts its element's sites in the structure's order.", "Our tests had no ²H. Where water or a CH₃, NH₃ or NH₄ group turns, a measured coupling is an average, and can be far smaller.", "The remaining notes are on the crystal's structure and ground state.", "In a crystal of molecules, the gap in r²SCAN+rVV10 was typically 35 to 45% narrower than by G₀W₀ in our tests."], "values": {"sites": {"C1": {"Vzz_1e21_V_per_m2": 2.73, "asymmetry": 0.23}, "C2": {"Vzz_1e21_V_per_m2": -3.49, "asymmetry": 0.62}, "C3": {"Vzz_1e21_V_per_m2": 2.92, "asymmetry": 0.07}, "C4": {"Vzz_1e21_V_per_m2": 2.49, "asymmetry": 0.2}, "C5": {"Vzz_1e21_V_per_m2": 2.44, "asymmetry": 0.52}, "C6": {"Vzz_1e21_V_per_m2": 1.26, "asymmetry": 0.48}, "C7": {"Vzz_1e21_V_per_m2": 2.85, "asymmetry": 0.03}, "C8": {"Vzz_1e21_V_per_m2": -1.07, "asymmetry": 0.12}, "C9": {"Vzz_1e21_V_per_m2": 2.81, "asymmetry": 0.18}, "C10": {"Vzz_1e21_V_per_m2": -4.18, "asymmetry": 0.65}, "C11": {"Vzz_1e21_V_per_m2": -3.86, "asymmetry": 0.05}, "C12": {"Vzz_1e21_V_per_m2": 0.99, "asymmetry": 0.22}, "C13": {"Vzz_1e21_V_per_m2": 3.63, "asymmetry": 0.14}, "C14": {"Vzz_1e21_V_per_m2": -0.85, "asymmetry": 0.75}, "H1": {"Vzz_1e21_V_per_m2": 2.85, "asymmetry": 0.07, "isotope": "2H", "quadrupole_coupling_size_MHz": 0.197, "highest_NQR_line_MHz": 0.151}, "H2": {"Vzz_1e21_V_per_m2": 2.86, "asymmetry": 0.06, "isotope": "2H", "quadrupole_coupling_size_MHz": 0.197, "highest_NQR_line_MHz": 0.151}, "H3": {"Vzz_1e21_V_per_m2": 2.78, "asymmetry": 0.05, "isotope": "2H", "quadrupole_coupling_size_MHz": 0.192, "highest_NQR_line_MHz": 0.146}, "H4": {"Vzz_1e21_V_per_m2": 2.87, "asymmetry": 0.04, "isotope": "2H", "quadrupole_coupling_size_MHz": 0.198, "highest_NQR_line_MHz": 0.151}, "H5": {"Vzz_1e21_V_per_m2": 2.88, "asymmetry": 0.06, "isotope": "2H", "quadrupole_coupling_size_MHz": 0.199, "highest_NQR_line_MHz": 0.152}, "H6": {"Vzz_1e21_V_per_m2": 2.64, "asymmetry": 0.02, "isotope": "2H", "quadrupole_coupling_size_MHz": 0.183, "highest_NQR_line_MHz": 0.138}, "H7": {"Vzz_1e21_V_per_m2": 2.73, "asymmetry": 0.02, "isotope": "2H", "quadrupole_coupling_size_MHz": 0.189, "highest_NQR_line_MHz": 0.143}, "H8": {"Vzz_1e21_V_per_m2": 2.86, "asymmetry": 0.07, "isotope": "2H", "quadrupole_coupling_size_MHz": 0.198, "highest_NQR_line_MHz": 0.152}, "H9": {"Vzz_1e21_V_per_m2": 2.83, "asymmetry": 0.03, "isotope": "2H", "quadrupole_coupling_size_MHz": 0.195, "highest_NQR_line_MHz": 0.148}, "H10": {"Vzz_1e21_V_per_m2": 2.8, "asymmetry": 0.04, "isotope": "2H", "quadrupole_coupling_size_MHz": 0.194, "highest_NQR_line_MHz": 0.147}, "H11": {"Vzz_1e21_V_per_m2": 2.87, "asymmetry": 0.03, "isotope": "2H", "quadrupole_coupling_size_MHz": 0.198, "highest_NQR_line_MHz": 0.15}, "H12": {"Vzz_1e21_V_per_m2": 2.6, "asymmetry": 0.02, "isotope": "2H", "quadrupole_coupling_size_MHz": 0.18, "highest_NQR_line_MHz": 0.135}, "O1": {"Vzz_1e21_V_per_m2": -15.2, "asymmetry": 0.12, "isotope": "17O", "quadrupole_coupling_size_MHz": 9.39, "highest_NQR_line_MHz": 2.81}, "O2": {"Vzz_1e21_V_per_m2": 16.1, "asymmetry": 0.35, "isotope": "17O", "quadrupole_coupling_size_MHz": 9.95, "highest_NQR_line_MHz": 2.92}, "Br": {"Vzz_1e21_V_per_m2": 74.4, "asymmetry": 0.08, "Vzz_axis": "towards a neighbouring C", "isotope": "79Br", "quadrupole_coupling_size_MHz": 555, "highest_NQR_line_MHz": 278}, "F1": {"Vzz_1e21_V_per_m2": 27.4, "asymmetry": 0.03}, "F2": {"Vzz_1e21_V_per_m2": 27.3, "asymmetry": 0.03}, "F3": {"Vzz_1e21_V_per_m2": 27.5, "asymmetry": 0.04}}}, "structure": {"cell": {"a": 7.831, "b": 9.422, "c": 9.585, "beta": 110.11}, "sites": [["C", "2a", 0.0102, 0, 0.1579], ["C", "2a", 0.0288, 0.5929, 0.7447], ["C", "2a", 0.0833, 0.372, 0.8752], ["C", "2a", 0.1581, 0.5602, 0.6808], ["C", "2a", 0.2154, 0.3364, 0.8137], ["C", "2a", 0.2312, 0.0396, 0.6296], ["C", "2a", 0.2513, 0.4322, 0.7161], ["C", "2a", 0.3182, 0.1975, 0.8567], ["C", "2a", 0.3701, 0.1343, 0.7321], ["C", "2a", 0.3734, 0.8, 0.0437], ["C", "2a", 0.3768, 0.6294, 0.3812], ["C", "2a", 0.4604, 0.2613, 0.1344], ["C", "2a", 0.4668, 0.6699, 0.2723], ["C", "2a", 0.492, 0.2101, 0.9955], ["H", "2a", 0.0507, 0.2987, 0.9498], ["H", "2a", 0.1134, 0.0236, 0.1098], ["H", "2a", 0.1011, 0.0957, 0.5939], ["H", "2a", 0.2601, 0.0056, 0.532], ["H", "2a", 0.1852, 0.633, 0.6036], ["H", "2a", 0.2296, 0.1216, 0.8846], ["H", "2a", 0.2125, 0.9469, 0.6915], ["H", "2a", 0.3505, 0.407, 0.6642], ["H", "2a", 0.3729, 0.1867, 0.1652], ["H", "2a", 0.3953, 0.3654, 0.118], ["H", "2a", 0.4118, 0.7691, 0.7732], ["H", "2a", 0.4491, 0.6027, 0.9852], ["O", "2a", 0.2834, 0.8952, 0.9713], ["O", "2a", 0.3533, 0.7689, 0.1764], ["Br", "2a", 0.1013, 0.2664, 0.3072], ["F", "2a", 0.2018, 0.5915, 0.3108], ["F", "2a", 0.3722, 0.7401, 0.47], ["F", "2a", 0.4579, 0.5214, 0.4698]], "relaxed_in": "r²SCAN+rVV10", "starting_structure": "a measured one from the Crystallography Open Database"}, "ground_state": {"method": "r²SCAN+rVV10", "program": "dft", "energy_above_hull_meV_per_atom": 236, "magnetic_order": "none"}, "notes_on_the_results": {"notes": ["Among the atoms of Br, Vzz lies along 2 different directions.", "By Löwdin's projections, Br's p orbital along the axis of Vzz holds 1.20 electrons, and the two across it 1.94 each on average. These counts move charge from anions to cations, so they compare only between sites with like neighbours, and to about 0.03 electron. In our tests such counts followed large changes of a gradient, but not always those of about 10%.", "The remaining notes are on the crystal's structure and ground state.", "Its volume ends 7% smaller than in the measured structure from which it began. The calculation leaves out thermal and zero-point expansion."]}, "run_times": {"this_property": ["r²SCAN+rVV10 single point with electric field gradients (64 atoms, 60 k-points): 23 s on 16 vCPUs (AMD EPYC).", "r²SCAN+rVV10 single point (64 atoms, 60 k-points): 1.8 min on 16 vCPUs (Intel Xeon).", "Together these used 35 vCPU-minutes."]}}